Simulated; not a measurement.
{"formula": "Ni2CoSe6", "space_group": "C2/m", "property": "optical response and colour of a metal", "method": {"name": "r²SCAN+rVV10", "program": "dft", "known_error": "In our tests on 21 metals, its reflectance near 633 nm missed the measured one by 4 percentage points in the median, but by 19 to 28 in copper, TiN and AuAl₂, and in an earlier test by 38 in VN."}, "notes": ["The spectrum is that of independent particles, without local fields or spin–orbit coupling. The free electrons' damping isn't calculated, but taken as 0.1 eV. The transitions between bands are smeared by 0.1 eV, and their lifetimes, which would smooth peaks and dips, are left out.", "A reflectance is a flat surface's at normal incidence, and the colour is that of its mirror reflection in daylight. They and ε are means over polarisations. The film is free-standing and has that mean ε, and the sunlight is AM1.5G. The sphere is far smaller than the wavelength, and a value for a range is a mean over photon energy.", "Local fields would change ε most for light polarised perpendicular to its layers.", "The lowest plasmon is taken as the first energy at which ε₁ rises through zero with an ε₂ under 2, or under 5 if that zero is sharp. The strongest peak of energy loss can lie far higher. Over 8 eV ε₁ often grazes zero, so the plasmon can be many eV wide, and another zero could have counted. Its energy hasn't been tested against measurement."], "structure": {"cell": {"a": 10.697, "b": 3.569, "c": 10.618, "beta": 121.68}, "sites": [["Ni", "4i", 0.3332, 0, 0.6672], ["Co", "2a", 0, 0, 0], ["Se", "4i", 0.1061, 0, 0.4385], ["Se", "4i", 0.2266, 0, 0.2249], ["Se", "4i", 0.44, 0, 0.1054]], "relaxed_in": "r²SCAN+rVV10", "starting_structure": "a calculated one from the Alexandria database"}, "values": {"unscreened_plasma_energy_of_free_electrons_eV": 2.71, "least_unscreened_plasma_energy_over_polarisations_eV": 1.82, "polarisation_of_plasmon_and_onset": "in the direction in which the crystal conducts best", "lowest_plasmon_eV": 20.76, "interband_onset_eV": null, "reflectance_percent": {"450 nm": 54, "550 nm": 51, "633 nm": 51, "650 nm": 51}, "permittivity_at_633_nm": {"ε1": 1.0, "ε2": 18}, "interband_ε2": {"0.5 eV": 21, "0.75 eV": 21, "1 eV": 26, "1.25 eV": 29, "1.5 eV": 24, "2 eV": 18, "3 eV": 9.4, "5 eV": 4.8}, "colour_CIELAB": {"L*": 77, "a*": 1, "b*": -2, "C*": 2}, "sunlight_absorbed_by_an_opaque_piece_percent": 48, "daylight_through_a_10_nm_film_percent": 26, "width_of_hyperbolic_range_eV": 0.0, "absorption_of_a_small_sphere_in_water_um2_per_um3": {"400 to 700 nm": 18, "700 to 1350 nm": 5.0}, "mean_interband_ε2_from_800_to_2500_nm": 25}, "ground_state": {"method": "r²SCAN+rVV10", "program": "dft", "energy_above_hull_meV_per_atom": 34, "magnetic_order": "none"}, "notes_on_the_results": {"notes": ["The free electrons' plasma energy is 2.71 eV (3.2 along b, 3.0 at 17° from c and 1.8 at 49° from a). The plasmon is given for light polarised in the direction in which the crystal conducts best. That polarisation's ε₁ first rises through zero at 0.77 eV, but with an ε₂ of 21 that is too damped to count as a plasmon. The lowest zero that is sharp, or has little loss, is the plasmon at 20.76 eV.", "Up to 8 eV, the mean ε₂ of the transitions between bands has a local peak of 31 at 1.2 eV. For light polarised in the direction in which the crystal conducts best, the ε₂ of the transitions between bands is already over 1 at 0.3 eV, the lowest energy that is looked at, so no onset is given. A clear window, in which it stays under 1 just above the plasmon, is looked for only where the plasmon lies under 5 eV.", "At 633 nm, by axis, ε is −8.8 + 24i at 10° from c, 5.2 + 14i nearly perpendicular to the bc plane and 6.6 + 15i along b. Depending on the polarisation, the reflectance runs from 43 to 64%, a contrast of 21 points.", "The absorption of a small sphere of it in water has no strong, clear peak between 0.5 and 5 eV, but rises to 79 μm² per μm³ by 5 eV. The sphere's plasmon needs ε₁ near −3.5 and a small ε₂.", "From 1.28 eV to 7.22 eV, ε₁ is negative for one polarisation and positive for another, and that is the widest of several such stretches. But to count as hyperbolic it has to be larger in size than ε₂ in both, and no such range is 0.05 eV wide. Within that stretch it comes nearest at 2.04 eV, where ε is −9.1 + 21i at 11° from c and 7.1 + 17i along b."]}, "run_times": {"this_property": ["r²SCAN+rVV10 single point with independent-particle optics (9 atoms, 384 k-points, 141 bands, k·p interpolation between the k-points): 52 s on 16 vCPUs (AMD EPYC)."]}}